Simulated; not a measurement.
{"formula": "Y4O(NO3)(OH)9", "space_group": "P2_1", "property": "Raman spectrum", "method": {"name": "harmonic modes at Γ, from force constants, Born charges and Raman tensors by perturbation theory in r²SCAN, with Placzek's formula for a powder's areas at 532 nm and 300 K, off resonance", "program": "The DFT code, with our own scripts for the modes, their symmetries and their areas", "known_error": "In our tests on 40 insulators, half of 110 measured Raman lines were met within 1.4%, and nine in ten within 7%; the line of largest area was the one that is measured strongest in 8 of 10 crystals (whose spectra we took from memory), and no efficiency was set against a measured one."}, "notes": ["Strongest means of largest area. Widths aren't calculated, and a narrow line may stand taller.", "Only a few kinds of bond are examined in naming a mode's motion, so it may also stretch others.", "Polar modes are given at their transverse frequencies, with only the Raman area that is scattered within about 15 cm⁻¹ of those. Their longitudinal and oblique waves scatter at other frequencies, and are left out of the lines, the total and the shares.", "Stability away from Γ wasn't calculated.", "The remaining notes are on the crystal's structure and ground state.", "The gap in r²SCAN is typically 20 to 30% too narrow, by our tests."], "caution": "Some of these results are doubtful; see the notes after them.", "structure": {"cell": {"a": 3.623, "b": 16.411, "c": 9.362, "beta": 101.37}, "sites": [["N", "2a", 0.1955, 0.0006, 0.2542], ["H", "2a", 0.0199, 0.4784, 0.0657], ["H", "2a", 0.0708, 0.1593, 0.1454], ["H", "2a", 0.0871, 0.8501, 0.1667], ["H", "2a", 0.2945, 0.548, 0.5135], ["H", "2a", 0.3169, 0.3582, 0.5963], ["H", "2a", 0.2755, 0.9095, 0.5248], ["H", "2a", 0.36, 0.6868, 0.7045], ["H", "2a", 0.4786, 0.893, 0.9458], ["H", "2a", 0.6354, 0.0596, 0.0452], ["Y", "2a", 0.1325, 0.3297, 0.273], ["Y", "2a", 0.2069, 0.722, 0.4003], ["Y", "2a", 0.368, 0.0399, 0.7328], ["Y", "2a", 0.4704, 0.2272, 0.9466], ["O", "2a", 0.0502, 0.2135, 0.1034], ["O", "2a", 0.0224, 0.9624, 0.1449], ["O", "2a", 0.1202, 0.0733, 0.2736], ["O", "2a", 0.0811, 0.47, 0.1699], ["O", "2a", 0.0939, 0.791, 0.175], ["O", "2a", 0.2116, 0.5764, 0.422], ["O", "2a", 0.259, 0.3105, 0.5355], ["O", "2a", 0.3275, 0.7367, 0.6497], ["O", "2a", 0.3174, 0.9104, 0.6294], ["O", "2a", 0.351, 0.1753, 0.7194], ["O", "2a", 0.443, 0.9649, 0.3454], ["O", "2a", 0.4967, 0.0899, 0.964], ["O", "2a", 0.4547, 0.8399, 0.9019]], "relaxed_in": "r²SCAN", "starting_structure": "a calculated one from the Materials Project"}, "values": {"lines_allowed_by_symmetry": 159, "strongest_line_cm-1": 1086, "strongest_line_percent_of_area": 7, "strongest_line_efficiency_1e-9_per_cm_per_sr": 26, "total_efficiency_1e-9_per_cm_per_sr": 390, "lines": [{"frequency_cm-1": 40, "symmetry": "A", "area_percent_of_strongest": null, "kinetic_energy_and_motion": "Y 54%, O 41%"}, {"frequency_cm-1": 45, "symmetry": "A", "area_percent_of_strongest": null, "kinetic_energy_and_motion": "O 66%, N 17%, Y 16%; shifts NO₃ groups"}, {"frequency_cm-1": 48, "symmetry": "B", "area_percent_of_strongest": null, "kinetic_energy_and_motion": "O 71%, N 19%; shifts NO₃ groups"}, {"frequency_cm-1": 57, "symmetry": "A", "area_percent_of_strongest": 6, "kinetic_energy_and_motion": "Y 71%, O 27%"}, {"frequency_cm-1": 68, "symmetry": "A", "area_percent_of_strongest": 7, "kinetic_energy_and_motion": "O 65%, Y 24%"}, {"frequency_cm-1": 71, "symmetry": "B", "area_percent_of_strongest": 16, "kinetic_energy_and_motion": "Y 59%, O 37%"}, {"frequency_cm-1": 76, "symmetry": "B", "area_percent_of_strongest": 24, "kinetic_energy_and_motion": "O 72%, Y 20%"}, {"frequency_cm-1": 81, "symmetry": "A", "area_percent_of_strongest": 1, "kinetic_energy_and_motion": "Y 71%, O 27%"}, {"frequency_cm-1": 93, "symmetry": "A", "area_percent_of_strongest": 13, "kinetic_energy_and_motion": "O 60%, Y 37%"}, {"frequency_cm-1": 95, "symmetry": "B", "area_percent_of_strongest": 50, "kinetic_energy_and_motion": "O 56%, Y 43%"}, {"frequency_cm-1": 105, "symmetry": "A", "area_percent_of_strongest": 13, "kinetic_energy_and_motion": "O 70%, Y 21%"}, {"frequency_cm-1": 107, "symmetry": "B", "area_percent_of_strongest": 15, "kinetic_energy_and_motion": "O 54%, Y 37%"}, {"frequency_cm-1": 111, "symmetry": "B", "area_percent_of_strongest": 16, "kinetic_energy_and_motion": "Y 59%, O 39%"}, {"frequency_cm-1": 112, "symmetry": "B", "area_percent_of_strongest": 6, "kinetic_energy_and_motion": "Y 76%, O 22%"}, {"frequency_cm-1": 121, "symmetry": "A", "area_percent_of_strongest": 5, "kinetic_energy_and_motion": "Y 50%, O 42%"}, {"frequency_cm-1": 121, "symmetry": "B", "area_percent_of_strongest": 2, "kinetic_energy_and_motion": "Y 79%, O 20%"}, {"frequency_cm-1": 123, "symmetry": "A", "area_percent_of_strongest": 1, "kinetic_energy_and_motion": "Y 72%, O 27%"}, {"frequency_cm-1": 127, "symmetry": "B", "area_percent_of_strongest": 1, "kinetic_energy_and_motion": "Y 73%, O 26%"}, {"frequency_cm-1": 133, "symmetry": "A", "area_percent_of_strongest": 5, "kinetic_energy_and_motion": "Y 63%, O 35%"}, {"frequency_cm-1": 133, "symmetry": "B", "area_percent_of_strongest": 2, "kinetic_energy_and_motion": "Y 61%, O 33%"}, {"frequency_cm-1": 135, "symmetry": "A", "area_percent_of_strongest": 6, "kinetic_energy_and_motion": "Y 81%, O 18%"}, {"frequency_cm-1": 140, "symmetry": "B", "area_percent_of_strongest": 5, "kinetic_energy_and_motion": "O 65%, Y 22%; shifts NO₃ groups"}, {"frequency_cm-1": 141, "symmetry": "A", "area_percent_of_strongest": 7, "kinetic_energy_and_motion": "O 51%, Y 38%"}, {"frequency_cm-1": 148, "symmetry": "A", "area_percent_of_strongest": 17, "kinetic_energy_and_motion": "O 80%, Y 18%; turns NO₃ groups"}, {"frequency_cm-1": 149, "symmetry": "B", "area_percent_of_strongest": 29, "kinetic_energy_and_motion": "O 88%; turns NO₃ groups"}, {"frequency_cm-1": 160, "symmetry": "A", "area_percent_of_strongest": 72, "kinetic_energy_and_motion": "O 91%; turns NO₃ groups"}, {"frequency_cm-1": 161, "symmetry": "B", "area_percent_of_strongest": 15, "kinetic_energy_and_motion": "O 88%; turns NO₃ groups"}, {"frequency_cm-1": 175, "symmetry": "B", "area_percent_of_strongest": 4, "kinetic_energy_and_motion": "O 70%, Y 27%; shifts OH groups"}, {"frequency_cm-1": 175, "symmetry": "A", "area_percent_of_strongest": 4, "kinetic_energy_and_motion": "O 71%, Y 25%; shifts OH groups"}, {"frequency_cm-1": 181, "symmetry": "B", "area_percent_of_strongest": 9, "kinetic_energy_and_motion": "Y 70%, O 28%"}, {"frequency_cm-1": 184, "symmetry": "A", "area_percent_of_strongest": 12, "kinetic_energy_and_motion": "Y 66%, O 32%"}, {"frequency_cm-1": 190, "symmetry": "A", "area_percent_of_strongest": 7, "kinetic_energy_and_motion": "Y 72%, O 25%"}, {"frequency_cm-1": 194, "symmetry": "B", "area_percent_of_strongest": 3, "kinetic_energy_and_motion": "Y 74%, O 24%"}, {"frequency_cm-1": 223, "symmetry": "A", "area_percent_of_strongest": 9, "kinetic_energy_and_motion": "O 84%; shifts OH groups"}, {"frequency_cm-1": 223, "symmetry": "B", "area_percent_of_strongest": "<1", "kinetic_energy_and_motion": "O 83%; shifts OH groups"}, {"frequency_cm-1": 239, "symmetry": "B", "area_percent_of_strongest": "<1", "kinetic_energy_and_motion": "Y 55%, O 41%"}, {"frequency_cm-1": 242, "symmetry": "A", "area_percent_of_strongest": 11, "kinetic_energy_and_motion": "Y 57%, O 41%; stretches Y–O"}, {"frequency_cm-1": 253, "symmetry": "A", "area_percent_of_strongest": 4, "kinetic_energy_and_motion": "O 86%; shifts OH groups"}, {"frequency_cm-1": 256, "symmetry": "B", "area_percent_of_strongest": 12, "kinetic_energy_and_motion": "O 92%; shifts OH groups"}, {"frequency_cm-1": 261, "symmetry": "A", "area_percent_of_strongest": 4, "kinetic_energy_and_motion": "O 84%; shifts OH groups"}, {"frequency_cm-1": 262, "symmetry": "B", "area_percent_of_strongest": 3, "kinetic_energy_and_motion": "O 83%; shifts OH groups"}, {"frequency_cm-1": 264, "symmetry": "A", "area_percent_of_strongest": 8, "kinetic_energy_and_motion": "O 73%, Y 23%; shifts OH groups"}, {"frequency_cm-1": 267, "symmetry": "B", "area_percent_of_strongest": 2, "kinetic_energy_and_motion": "O 82%; shifts OH groups"}, {"frequency_cm-1": 267, "symmetry": "A", "area_percent_of_strongest": 5, "kinetic_energy_and_motion": "O 74%, Y 22%; shifts OH groups"}, {"frequency_cm-1": 280, "symmetry": "A", "area_percent_of_strongest": 4, "kinetic_energy_and_motion": "O 80%; shifts OH groups"}, {"frequency_cm-1": 281, "symmetry": "B", "area_percent_of_strongest": 4, "kinetic_energy_and_motion": "O 74%, Y 21%; shifts OH groups"}, {"frequency_cm-1": 283, "symmetry": "B", "area_percent_of_strongest": "<1", "kinetic_energy_and_motion": "O 77%, Y 17%; shifts OH groups"}, {"frequency_cm-1": 284, "symmetry": "A", "area_percent_of_strongest": 3, "kinetic_energy_and_motion": "O 73%, Y 20%; shifts OH groups"}, {"frequency_cm-1": 287, "symmetry": "B", "area_percent_of_strongest": 2, "kinetic_energy_and_motion": "O 71%, Y 24%; shifts OH groups"}, {"frequency_cm-1": 290, "symmetry": "A", "area_percent_of_strongest": "<1", "kinetic_energy_and_motion": "O 81%, Y 17%; shifts OH groups"}, {"frequency_cm-1": 291, "symmetry": "B", "area_percent_of_strongest": 2, "kinetic_energy_and_motion": "O 83%; shifts OH groups"}, {"frequency_cm-1": 295, "symmetry": "A", "area_percent_of_strongest": 5, "kinetic_energy_and_motion": "O 75%, Y 20%; shifts OH groups"}, {"frequency_cm-1": 297, "symmetry": "B", "area_percent_of_strongest": 3, "kinetic_energy_and_motion": "O 85%; shifts OH groups"}, {"frequency_cm-1": 301, "symmetry": "B", "area_percent_of_strongest": 4, "kinetic_energy_and_motion": "O 84%; shifts OH groups"}, {"frequency_cm-1": 302, "symmetry": "A", "area_percent_of_strongest": 1, "kinetic_energy_and_motion": "O 93%; shifts OH groups"}, {"frequency_cm-1": 308, "symmetry": "A", "area_percent_of_strongest": 3, "kinetic_energy_and_motion": "O 88%; shifts OH groups"}, {"frequency_cm-1": 311, "symmetry": "A", "area_percent_of_strongest": 5, "kinetic_energy_and_motion": "O 79%; shifts OH groups"}, {"frequency_cm-1": 311, "symmetry": "B", "area_percent_of_strongest": 2, "kinetic_energy_and_motion": "O 89%; shifts OH groups"}, {"frequency_cm-1": 314, "symmetry": "A", "area_percent_of_strongest": 2, "kinetic_energy_and_motion": "O 85%; shifts OH groups"}, {"frequency_cm-1": 316, "symmetry": "B", "area_percent_of_strongest": "<1", "kinetic_energy_and_motion": "O 89%; shifts OH groups"}, {"frequency_cm-1": 329, "symmetry": "B", "area_percent_of_strongest": 1, "kinetic_energy_and_motion": "O 82%; shifts OH groups"}, {"frequency_cm-1": 334, "symmetry": "B", "area_percent_of_strongest": 2, "kinetic_energy_and_motion": "O 84%; shifts OH groups"}, {"frequency_cm-1": 342, "symmetry": "A", "area_percent_of_strongest": 18, "kinetic_energy_and_motion": "O 92%; shifts OH groups"}, {"frequency_cm-1": 357, "symmetry": "B", "area_percent_of_strongest": 2, "kinetic_energy_and_motion": "O 88%; shifts OH groups"}, {"frequency_cm-1": 358, "symmetry": "A", "area_percent_of_strongest": 3, "kinetic_energy_and_motion": "O 88%; shifts OH groups"}, {"frequency_cm-1": 363, "symmetry": "A", "area_percent_of_strongest": 4, "kinetic_energy_and_motion": "O 89%; shifts OH groups"}, {"frequency_cm-1": 365, "symmetry": "B", "area_percent_of_strongest": 1, "kinetic_energy_and_motion": "O 85%; shifts OH groups"}, {"frequency_cm-1": 370, "symmetry": "A", "area_percent_of_strongest": 2, "kinetic_energy_and_motion": "O 91%; shifts OH groups"}, {"frequency_cm-1": 371, "symmetry": "B", "area_percent_of_strongest": 1, "kinetic_energy_and_motion": "O 91%; shifts OH groups"}, {"frequency_cm-1": 372, "symmetry": "A", "area_percent_of_strongest": 6, "kinetic_energy_and_motion": "O 90%; shifts OH groups"}, {"frequency_cm-1": 379, "symmetry": "B", "area_percent_of_strongest": "<1", "kinetic_energy_and_motion": "O 88%; shifts OH groups"}, {"frequency_cm-1": 380, "symmetry": "A", "area_percent_of_strongest": 1, "kinetic_energy_and_motion": "O 84%; shifts OH groups"}, {"frequency_cm-1": 383, "symmetry": "B", "area_percent_of_strongest": "<1", "kinetic_energy_and_motion": "O 87%; shifts OH groups"}, {"frequency_cm-1": 391, "symmetry": "B", "area_percent_of_strongest": 3, "kinetic_energy_and_motion": "O 87%; shifts OH groups"}, {"frequency_cm-1": 399, "symmetry": "A", "area_percent_of_strongest": 24, "kinetic_energy_and_motion": "O 84%; stretches Y–O"}, {"frequency_cm-1": 402, "symmetry": "A", "area_percent_of_strongest": 16, "kinetic_energy_and_motion": "O 91%; shifts OH groups"}, {"frequency_cm-1": 402, "symmetry": "B", "area_percent_of_strongest": 6, "kinetic_energy_and_motion": "O 94%; stretches Y–O"}, {"frequency_cm-1": 405, "symmetry": "A", "area_percent_of_strongest": 52, "kinetic_energy_and_motion": "O 94%; shifts OH groups"}, {"frequency_cm-1": 411, "symmetry": "A", "area_percent_of_strongest": 3, "kinetic_energy_and_motion": "O 75%, Y 16%; shifts OH groups"}, {"frequency_cm-1": 413, "symmetry": "B", "area_percent_of_strongest": 4, "kinetic_energy_and_motion": "O 89%; shifts OH groups"}, {"frequency_cm-1": 415, "symmetry": "A", "area_percent_of_strongest": 13, "kinetic_energy_and_motion": "O 84%; shifts OH groups"}, {"frequency_cm-1": 419, "symmetry": "B", "area_percent_of_strongest": 2, "kinetic_energy_and_motion": "O 79%; shifts OH groups"}, {"frequency_cm-1": 437, "symmetry": "B", "area_percent_of_strongest": 1, "kinetic_energy_and_motion": "O 81%; shifts OH groups"}, {"frequency_cm-1": 439, "symmetry": "B", "area_percent_of_strongest": 2, "kinetic_energy_and_motion": "O 73%, H 19%; shifts OH groups"}, {"frequency_cm-1": 445, "symmetry": "A", "area_percent_of_strongest": 2, "kinetic_energy_and_motion": "O 82%; shifts OH groups"}, {"frequency_cm-1": 446, "symmetry": "A", "area_percent_of_strongest": 2, "kinetic_energy_and_motion": "O 83%; shifts OH groups"}, {"frequency_cm-1": 458, "symmetry": "B", "area_percent_of_strongest": 2, "kinetic_energy_and_motion": "O 63%, H 26%; shifts OH groups"}, {"frequency_cm-1": 468, "symmetry": "A", "area_percent_of_strongest": 5, "kinetic_energy_and_motion": "H 51%, O 44%; stretches Y–O"}, {"frequency_cm-1": 472, "symmetry": "B", "area_percent_of_strongest": "<1", "kinetic_energy_and_motion": "O 74%; shifts OH groups"}, {"frequency_cm-1": 479, "symmetry": "B", "area_percent_of_strongest": 2, "kinetic_energy_and_motion": "H 47%, O 46%"}, {"frequency_cm-1": 486, "symmetry": "A", "area_percent_of_strongest": 12, "kinetic_energy_and_motion": "O 53%, H 39%; stretches Y–O"}, {"frequency_cm-1": 509, "symmetry": "A", "area_percent_of_strongest": 3, "kinetic_energy_and_motion": "O 51%, H 48%; stretches Y–O"}, {"frequency_cm-1": 513, "symmetry": "B", "area_percent_of_strongest": 5, "kinetic_energy_and_motion": "O 52%, H 46%; stretches Y–O"}, {"frequency_cm-1": 514, "symmetry": "A", "area_percent_of_strongest": 8, "kinetic_energy_and_motion": "O 51%, H 48%; stretches Y–O"}, {"frequency_cm-1": 526, "symmetry": "B", "area_percent_of_strongest": 8, "kinetic_energy_and_motion": "H 59%, O 38%; turns OH groups"}, {"frequency_cm-1": 539, "symmetry": "A", "area_percent_of_strongest": 8, "kinetic_energy_and_motion": "H 75%, O 24%; turns OH groups"}, {"frequency_cm-1": 540, "symmetry": "B", "area_percent_of_strongest": 4, "kinetic_energy_and_motion": "H 86%; turns OH groups"}, {"frequency_cm-1": 553, "symmetry": "A", "area_percent_of_strongest": 8, "kinetic_energy_and_motion": "O 71%, H 27%; stretches Y–O"}, {"frequency_cm-1": 561, "symmetry": "B", "area_percent_of_strongest": 5, "kinetic_energy_and_motion": "H 79%, O 21%; turns OH groups"}, {"frequency_cm-1": 562, "symmetry": "A", "area_percent_of_strongest": 10, "kinetic_energy_and_motion": "H 93%; turns OH groups"}, {"frequency_cm-1": 565, "symmetry": "B", "area_percent_of_strongest": 2, "kinetic_energy_and_motion": "O 73%, H 22%; stretches Y–O"}, {"frequency_cm-1": 650, "symmetry": "B", "area_percent_of_strongest": "<1", "kinetic_energy_and_motion": "H 93%; turns OH groups"}, {"frequency_cm-1": 652, "symmetry": "A", "area_percent_of_strongest": 7, "kinetic_energy_and_motion": "H 92%; turns OH groups"}, {"frequency_cm-1": 676, "symmetry": "A", "area_percent_of_strongest": 2, "kinetic_energy_and_motion": "H 91%; turns OH groups"}, {"frequency_cm-1": 679, "symmetry": "B", "area_percent_of_strongest": 5, "kinetic_energy_and_motion": "H 91%; turns OH groups"}, {"frequency_cm-1": 688, "symmetry": "A", "area_percent_of_strongest": 4, "kinetic_energy_and_motion": "H 74%, O 23%; turns OH groups"}, {"frequency_cm-1": 694, "symmetry": "B", "area_percent_of_strongest": 2, "kinetic_energy_and_motion": "H 70%, O 27%; turns OH groups"}, {"frequency_cm-1": 703, "symmetry": "A", "area_percent_of_strongest": 4, "kinetic_energy_and_motion": "H 87%; turns OH groups"}, {"frequency_cm-1": 710, "symmetry": "B", "area_percent_of_strongest": 3, "kinetic_energy_and_motion": "H 55%, O 40%; turns OH groups"}, {"frequency_cm-1": 712, "symmetry": "A", "area_percent_of_strongest": 4, "kinetic_energy_and_motion": "O 65%, H 31%; bends NO₃ groups"}, {"frequency_cm-1": 715, "symmetry": "B", "area_percent_of_strongest": 2, "kinetic_energy_and_motion": "O 49%, H 47%"}, {"frequency_cm-1": 727, "symmetry": "A", "area_percent_of_strongest": 4, "kinetic_energy_and_motion": "H 66%, O 31%; turns OH groups"}, {"frequency_cm-1": 731, "symmetry": "B", "area_percent_of_strongest": 2, "kinetic_energy_and_motion": "O 55%, H 42%"}, {"frequency_cm-1": 731, "symmetry": "A", "area_percent_of_strongest": 1, "kinetic_energy_and_motion": "O 56%, H 40%"}, {"frequency_cm-1": 736, "symmetry": "B", "area_percent_of_strongest": "<1", "kinetic_energy_and_motion": "H 81%, O 16%; turns OH groups"}, {"frequency_cm-1": 745, "symmetry": "B", "area_percent_of_strongest": "<1", "kinetic_energy_and_motion": "H 82%, O 16%; turns OH groups"}, {"frequency_cm-1": 749, "symmetry": "A", "area_percent_of_strongest": 3, "kinetic_energy_and_motion": "H 84%; turns OH groups"}, {"frequency_cm-1": 765, "symmetry": "A", "area_percent_of_strongest": "<1", "kinetic_energy_and_motion": "H 91%; turns OH groups"}, {"frequency_cm-1": 765, "symmetry": "B", "area_percent_of_strongest": "<1", "kinetic_energy_and_motion": "H 92%; turns OH groups"}, {"frequency_cm-1": 772, "symmetry": "A", "area_percent_of_strongest": 3, "kinetic_energy_and_motion": "H 85%; turns OH groups"}, {"frequency_cm-1": 772, "symmetry": "B", "area_percent_of_strongest": "<1", "kinetic_energy_and_motion": "H 77%, O 20%; turns OH groups"}, {"frequency_cm-1": 779, "symmetry": "A", "area_percent_of_strongest": 4, "kinetic_energy_and_motion": "H 85%; turns OH groups"}, {"frequency_cm-1": 788, "symmetry": "B", "area_percent_of_strongest": "<1", "kinetic_energy_and_motion": "H 90%; turns OH groups"}, {"frequency_cm-1": 798, "symmetry": "B", "area_percent_of_strongest": 2, "kinetic_energy_and_motion": "H 63%, N 27%; turns OH groups"}, {"frequency_cm-1": 799, "symmetry": "A", "area_percent_of_strongest": "<1", "kinetic_energy_and_motion": "H 62%, N 27%; turns OH groups"}, {"frequency_cm-1": 820, "symmetry": "A", "area_percent_of_strongest": 3, "kinetic_energy_and_motion": "H 74%, N 16%; turns OH groups"}, {"frequency_cm-1": 821, "symmetry": "B", "area_percent_of_strongest": 2, "kinetic_energy_and_motion": "H 72%, N 17%; turns OH groups"}, {"frequency_cm-1": 832, "symmetry": "A", "area_percent_of_strongest": 1, "kinetic_energy_and_motion": "H 77%; turns OH groups"}, {"frequency_cm-1": 834, "symmetry": "B", "area_percent_of_strongest": "<1", "kinetic_energy_and_motion": "H 74%, N 16%; turns OH groups"}, {"frequency_cm-1": 844, "symmetry": "B", "area_percent_of_strongest": 1, "kinetic_energy_and_motion": "H 80%; turns OH groups"}, {"frequency_cm-1": 845, "symmetry": "A", "area_percent_of_strongest": 1, "kinetic_energy_and_motion": "H 75%; turns OH groups"}, {"frequency_cm-1": 855, "symmetry": "A", "area_percent_of_strongest": 3, "kinetic_energy_and_motion": "H 93%; turns OH groups"}, {"frequency_cm-1": 856, "symmetry": "B", "area_percent_of_strongest": 2, "kinetic_energy_and_motion": "H 95%; turns OH groups"}, {"frequency_cm-1": 868, "symmetry": "A", "area_percent_of_strongest": 2, "kinetic_energy_and_motion": "H 90%; turns OH groups"}, {"frequency_cm-1": 868, "symmetry": "B", "area_percent_of_strongest": 1, "kinetic_energy_and_motion": "H 88%; turns OH groups"}, {"frequency_cm-1": 1086, "symmetry": "A", "area_percent_of_strongest": 100, "kinetic_energy_and_motion": "O 100%; stretches N–O symmetrically"}, {"frequency_cm-1": 1086, "symmetry": "B", "area_percent_of_strongest": 19, "kinetic_energy_and_motion": "O 100%; stretches N–O symmetrically"}, {"frequency_cm-1": 1372, "symmetry": "B", "area_percent_of_strongest": 6, "kinetic_energy_and_motion": "N 70%, O 28%; stretches N–O antisymmetrically"}, {"frequency_cm-1": 1373, "symmetry": "A", "area_percent_of_strongest": 1, "kinetic_energy_and_motion": "N 70%, O 28%; stretches N–O antisymmetrically"}, {"frequency_cm-1": 1430, "symmetry": "A", "area_percent_of_strongest": 7, "kinetic_energy_and_motion": "N 70%, O 29%; stretches N–O antisymmetrically"}, {"frequency_cm-1": 1452, "symmetry": "B", "area_percent_of_strongest": 1, "kinetic_energy_and_motion": "N 69%, O 29%; stretches N–O antisymmetrically"}, {"frequency_cm-1": 3569, "symmetry": "A", "area_percent_of_strongest": 49, "kinetic_energy_and_motion": "H 94%; stretches O–H"}, {"frequency_cm-1": 3580, "symmetry": "B", "area_percent_of_strongest": "<1", "kinetic_energy_and_motion": "H 94%; stretches O–H"}, {"frequency_cm-1": 3646, "symmetry": "A", "area_percent_of_strongest": 32, "kinetic_energy_and_motion": "H 94%; stretches O–H"}, {"frequency_cm-1": 3649, "symmetry": "B", "area_percent_of_strongest": 21, "kinetic_energy_and_motion": "H 94%; stretches O–H"}, {"frequency_cm-1": 3661, "symmetry": "A", "area_percent_of_strongest": 37, "kinetic_energy_and_motion": "H 94%; stretches O–H"}, {"frequency_cm-1": 3665, "symmetry": "B", "area_percent_of_strongest": 7, "kinetic_energy_and_motion": "H 94%; stretches O–H"}, {"frequency_cm-1": 3704, "symmetry": "A", "area_percent_of_strongest": 46, "kinetic_energy_and_motion": "H 94%; stretches O–H"}, {"frequency_cm-1": 3704, "symmetry": "B", "area_percent_of_strongest": 5, "kinetic_energy_and_motion": "H 94%; stretches O–H"}, {"frequency_cm-1": 3730, "symmetry": "A", "area_percent_of_strongest": 54, "kinetic_energy_and_motion": "H 94%; stretches O–H"}, {"frequency_cm-1": 3733, "symmetry": "B", "area_percent_of_strongest": 8, "kinetic_energy_and_motion": "H 94%; stretches O–H"}, {"frequency_cm-1": 3784, "symmetry": "A", "area_percent_of_strongest": 37, "kinetic_energy_and_motion": "H 94%; stretches O–H"}, {"frequency_cm-1": 3785, "symmetry": "B", "area_percent_of_strongest": 13, "kinetic_energy_and_motion": "H 94%; stretches O–H"}, {"frequency_cm-1": 3799, "symmetry": "A", "area_percent_of_strongest": 86, "kinetic_energy_and_motion": "H 94%; stretches O–H"}, {"frequency_cm-1": 3800, "symmetry": "B", "area_percent_of_strongest": 5, "kinetic_energy_and_motion": "H 94%; stretches O–H"}, {"frequency_cm-1": 3811, "symmetry": "A", "area_percent_of_strongest": 77, "kinetic_energy_and_motion": "H 94%; stretches O–H"}, {"frequency_cm-1": 3812, "symmetry": "B", "area_percent_of_strongest": 11, "kinetic_energy_and_motion": "H 94%; stretches O–H"}, {"frequency_cm-1": 3833, "symmetry": "A", "area_percent_of_strongest": 60, "kinetic_energy_and_motion": "H 94%; stretches O–H"}, {"frequency_cm-1": 3834, "symmetry": "B", "area_percent_of_strongest": 2, "kinetic_energy_and_motion": "H 94%; stretches O–H"}], "optical_modes_by_where_symmetry_allows_them": {"Raman and infrared": "80A + 79B"}, "mean_electronic_permittivity": 2.92}, "ground_state": {"method": "r²SCAN", "program": "dft", "energy_above_hull_meV_per_atom": 0, "magnetic_order": "none"}, "notes_on_the_results": {"notes": ["Its lines under 50 cm⁻¹ aren't counted among the strongest, in the shares or in the efficiencies. They lie close to the laser's own line, and their areas go nearly as the inverse square of an unsure frequency. As calculated, and in percent of the strongest line above 50 cm⁻¹, those areas are 17 at 40, 5 at 45 and 9 at 48 cm⁻¹.", "The line at 3799 cm⁻¹ is 86% as strong as the strongest, so a small error could make them change places.", "In the vibration at 1086 cm⁻¹, with the largest move of an atom taken as 0.1 Å, the first-order changes of length include +0.09 to +0.11 Å for N–O (1.24 to 1.26 Å long).", "For the three strongest lines above 50 cm⁻¹, the sites with at least 15% of the kinetic energy are: O11 (34%), O2 (33%) and O3 (32%) in the A line at 1086 cm⁻¹; H6 (83%) in the A line at 3799 cm⁻¹; H7 (90%) in the A line at 3811 cm⁻¹. An element's sites are numbered in the structure's order."]}, "run_times": {"this_property": ["r²SCAN DFPT Γ-point phonons, permittivity and Born charges with their ground state (54 atoms, 20 k-points, further k-points of its own for the field's response): 13 min on 16 vCPUs (Intel Xeon).", "r²SCAN DFPT Raman tensors and χ⁽²⁾ with their ground state (54 atoms, 10 k-points, 24-point k-mesh for the density and further k-points of its own for the field's response): 4.0 min on 16 vCPUs (Intel Xeon).", "Together these used 4.6 vCPU-hours."]}}